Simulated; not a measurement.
{"formula": "CeIrH3", "space_group": "Cmcm", "property": "optical response and colour of a metal", "method": {"name": "r²SCAN", "program": "dft", "known_error": "In our tests on 21 metals, its reflectance near 633 nm missed the measured one by 4 percentage points in the median, but by 19 to 28 in copper, TiN and AuAl₂, and in an earlier test by 38 in VN."}, "notes": ["The spectrum is that of independent particles, without local fields or spin–orbit coupling. The free electrons' damping isn't calculated, but taken as 0.1 eV. The transitions between bands are smeared by 0.1 eV, and their lifetimes, which would smooth peaks and dips, are left out.", "A reflectance is a flat surface's at normal incidence, and the colour is that of its mirror reflection in daylight. They and ε are means over polarisations. The film is free-standing and has that mean ε, and the sunlight is AM1.5G. The sphere is far smaller than the wavelength, and a value for a range is a mean over photon energy.", "The lowest plasmon is taken as the first energy at which ε₁ rises through zero with an ε₂ under 2, or under 5 if that zero is sharp. The strongest peak of energy loss can lie far higher. Over 8 eV ε₁ often grazes zero, so the plasmon can be many eV wide, and another zero could have counted. Its energy hasn't been tested against measurement.", "The remaining notes are on the crystal's structure and ground state.", "r²SCAN leaves the 4f electron of trivalent Ce at the Fermi level, which can make an insulator a metal. A partly filled 4f shell has several states in r²SCAN, and a calculation can end in one that is up to 0.1 eV per atom above the lowest.", "r²SCAN can give a metal moments that are too large, or that the real one lacks, and can choose the wrong order."], "values": {"unscreened_plasma_energy_of_free_electrons_eV": 3.61, "least_unscreened_plasma_energy_over_polarisations_eV": 0.84, "polarisation_of_plasmon_and_onset": "along a", "lowest_plasmon_eV": 15.1, "interband_onset_eV": null, "reflectance_percent": {"450 nm": 35, "550 nm": 41, "633 nm": 49, "650 nm": 50}, "permittivity_at_633_nm": {"ε1": 8.0, "ε2": 9.6}, "interband_ε2": {"0.5 eV": 13, "0.75 eV": 15, "1 eV": 12, "1.25 eV": 7.1, "1.5 eV": 6.4, "2 eV": 9.7, "3 eV": 9.6, "5 eV": 5.9}, "colour_CIELAB": {"L*": 71, "a*": 6, "b*": 7, "C*": 9}, "sunlight_absorbed_by_an_opaque_piece_percent": 54, "daylight_through_a_10_nm_film_percent": 41, "width_of_hyperbolic_range_eV": 1.73, "absorption_of_a_small_sphere_in_water_um2_per_um3": {"400 to 700 nm": 18, "700 to 1350 nm": 3.4}, "mean_interband_ε2_from_800_to_2500_nm": 11}, "structure": {"cell": {"a": 3.982, "b": 11.788, "c": 4.776}, "sites": [["Ce", "4c", 0, 0.126, 0.25], ["Ir", "4c", 0, 0.4213, 0.25], ["H", "4c", 0, 0.9186, 0.25], ["H", "8f", 0, 0.3186, 0.0079]], "relaxed_in": "r²SCAN", "starting_structure": "a calculated one from the Alexandria database"}, "ground_state": {"method": "r²SCAN", "program": "dft", "energy_above_hull_meV_per_atom": 11, "magnetic_order": "ferromagnetic"}, "notes_on_the_results": {"notes": ["The free electrons' plasma energy is 3.61 eV (6.1 along a, 0.8 along b and 1.0 along c). The plasmon is given for light polarised along a, where the crystal conducts best. That polarisation's ε₁ first rises through zero at 2.38 eV, but with an ε₂ of 4.3 that is too damped to count as a plasmon. With such a loss a zero counts only if its width is under a fifth of its energy, and this one's width is 0.72 eV. The lowest zero that is sharp, or has little loss, is the plasmon at 15.10 eV.", "Up to 8 eV, the mean ε₂ of the transitions between bands has a local peak of 11 at 3.3 eV. For light polarised along a, the ε₂ of the transitions between bands is already over 1 at 0.3 eV, the lowest energy that is looked at, so no onset is given. A clear window, in which it stays under 1 just above the plasmon, is looked for only where the plasmon lies under 5 eV.", "At 633 nm, by axis, ε is −6.2 + 5.2i along a, 13 + 7.7i along b and 17 + 16i along c. Depending on the polarisation, it reflects 65% along a, 37% along b and 46% along c, a contrast of 28 points.", "Between 0.5 and 5 eV, a small sphere of it in water absorbs with its most prominent peak at 2.21 eV, where its cross-section for each volume is 23 μm² per μm³ and ε is −2.5 + 4.3i for the polarisation that absorbs most. By 5 eV that cross-section has risen further, to 51. The sphere's plasmon needs ε₁ near −3.5 and a small ε₂.", "From 0.31 eV to 2.04 eV the crystal is hyperbolic: ε₁ is negative for one polarisation and positive for another, and in both larger in size than ε₂. The loss matters least at 1.16 eV, where ε is −29 + 16i along a, 10 + 3.9i along b and 15 + 4.7i along c. Its lower end is set by the positive ε₁, and just beyond it ε is 11 + 11i along c. Its upper end is set by the negative ε₁, and just beyond it ε is −4.7 + 4.7i along a.", "These are the figures of the magnetic order that is given, and can change much with that order. The plasma energy and colour can be far off if the moments are false. Correlation, which makes the electrons of a narrow f band heavier, is left out, so the real plasma energies are probably lower. Its free electrons move almost only along one direction. Such a metal often opens a gap by a Peierls distortion, which needs a larger cell or less symmetry than the relaxation allows. r²SCAN misplaces the f levels of Ce, so the transitions from or to them are unreliable."]}, "run_times": {"this_property": ["r²SCAN single point with independent-particle optics (10 atoms, 756 k-points, 72 empty bands, k·p interpolation between the k-points, spin-polarised): 25 min on 16 vCPUs (Intel Xeon)."]}}